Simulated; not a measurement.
{"formula": "Mg6Pt5Au", "space_group": "Cmmm", "property": "orbital make-up of the electronic states", "method": {"name": "r²SCAN, with Löwdin's projections of the states", "program": "our DFT code", "known_error": "In our tests on 61 crystals, our DFT code and VASP agreed within 0.05 eV on a centre and 1 point on a share nine times in ten, but another choice of orbitals often changes a share by 10 to 60% of itself, and typically moves a centre by 0.1 eV, or by 0.3 for an early metal's d and 0.7 for a metal's p."}, "notes": ["Our DFT code projects the states on free atoms' orbitals, made orthogonal by Löwdin's method, and our own script averages over energy, so counts and shares are approximate.", "A shell's centre is the mean energy of the middle 80% of its filled states, over all its element's atoms, and its marks are the means around their 10% and 90% points. Its count includes its share of the bonds, so a formally empty shell has one too.", "Energies are from the Fermi level, and states are counted down to −12 eV. A shell may have gaps between its marks, so its centre is a mean and needn't be a level. Weight in a distant band can pull a mark far out, and the centre too.", "Densities of states are of both spins, and are converged to about 5%, except beside narrow peaks and in dips. Those at the Fermi level are averaged over about 0.1 eV, so beside a steep edge they take in its tail.", "These states are calculated without spin–orbit coupling, which would split Au 5d and Pt 5d."], "caution": "Some of these results are doubtful; see the notes after them.", "values": {"filled_shells": {"Pt 5d": {"electrons_per_atom": 9.4, "centre_eV": -3.39, "lower_mark_eV": -5.1, "upper_mark_eV": -2.0}, "Au 5d": {"electrons_per_atom": 9.8, "centre_eV": -5.42, "lower_mark_eV": -6.2, "upper_mark_eV": -3.5}}, "states_at_the_fermi_level_per_eV_per_atom": 0.22, "mean_states_per_eV_per_atom_in_ranges_from_the_fermi_level": {"−1.5 to 0 eV": 0.26, "−0.3 to 0 eV": 0.22, "0 to 0.3 eV": 0.24, "0 to 1.5 eV": 0.29}, "shares_at_the_fermi_level_percent": {"Pt 5d": 23, "Au 5d": 2, "the rest": 75}, "states_at_the_fermi_level_per_eV_per_atom_of_its_element": {"Pt 5d": 0.12, "Au 5d": 0.056}}, "structure": {"cell": {"a": 4.195, "b": 12.58, "c": 7.155}, "sites": [["Mg", "4k", 0, 0, 0.2423], ["Mg", "8n", 0, 0.3313, 0.2452], ["Pt", "2b", 0.5, 0, 0], ["Pt", "4i", 0, 0.1663, 0], ["Pt", "4j", 0, 0.167, 0.5], ["Au", "2c", 0.5, 0, 0.5]], "relaxed_in": "r²SCAN", "starting_structure": "a calculated one from the Alexandria database"}, "ground_state": {"method": "r²SCAN", "program": "our DFT code", "energy_above_hull_meV_per_atom": 10, "magnetic_order": "none"}, "notes_on_the_results": {"notes": ["Within 1.5 eV of the Fermi level the density of states, per eV and atom and averaged over about 0.1 eV, is highest (0.42) at the lower end of that range. Within 1.5 eV of the Fermi level it is lowest (0.22) at −0.15 eV.", "The rest of the states lies in shells that aren't named, such as most elements' outer s, or in no orbital, as between the atoms. At the Fermi level it is so large that the named shells are a poor description. Most metals' empty p shells aren't projected on, so their neighbours' counts and shares take in part of that weight.", "The remaining notes are on the crystal's structure and ground state.", "The crystal's relaxation began in space group P2/m with 12 atoms in the primitive cell, and ended within 0.03 Å of the higher symmetry of space group Cmmm."]}, "run_times": {"this_property": ["Our DFT code, r²SCAN single point with density of states (12 atoms, 405 k-points, 2,601-point k-mesh for the density of states): 40 s on 16 vCPUs (AMD EPYC)."]}}